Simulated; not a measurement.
{"formula": "BaSrMnTe3", "space_group": "Pnma", "property": "relaxed structure and formation energy", "method": {"name": "r²SCAN+rVV10", "program": "dft"}, "notes": ["A learned potential took the relaxation's first steps, and DFT finished it. No distortion of lower symmetry was looked for, except any that an order of spins or orbitals brings, so the crystal may be unstable against one.", "The values with spin–orbit coupling rest on a further run, with no atom moved and the spins started along c. All the others leave it out.", "The hull is built from a list of measured and predicted phases of these elements, in the same method. Most of those were relaxed by a learned potential and then loosely by DFT, which in a few left the potential's cell as it was.", "In our tests the cohesive energies of 22 transition metals missed by 0.4 eV per atom on average, and a compound carries its elements' errors in proportion.", "A label such as Te1 counts that element's sites, in the structure's order.", "Our list of phases has no other structure of this formula, so none was compared.", "Its gap is called direct or indirect in the zone of the magnetic cell, which is twice as large as the crystal's primitive cell and folds its bands.", "Without a U, the gap in r²SCAN+rVV10 of a compound with moments on an open d shell can be several times too narrow.", "With spin–orbit coupling a gap in r²SCAN+rVV10 is usually too narrow, so it needn't be nearer the real one than the gap without.", "r²SCAN+rVV10 can choose the wrong magnetic order, or give one to a crystal that really has none."], "caution": "Some of these results are doubtful; see the notes after them.", "values": {"formation_energy_eV_per_atom": -1.56, "energy_above_hull_meV_per_atom": 23, "cohesive_energy_eV_per_atom": 4.08, "band_gap_eV": 1.62, "gap_is_direct": true, "least_direct_gap_eV": 1.62, "density_g_per_cm3": 5.3, "volume_Å3_per_atom": 34.57, "magnetic_order": "antiferromagnetic", "kind_of_order_is_decided_in_this_method": true, "net_moment_μB_per_formula_unit": 0.0, "formation_energy_with_spin_orbit_eV_per_atom": -1.552, "band_gap_with_spin_orbit_eV": 1.48, "dimensions_of_bonding": 3, "is_polar": false, "nearest_neighbours_Å": {"Mn–Te": 2.71, "Sr–Te": 3.28, "Ba–Te": 3.5}, "neighbours": {"Ba": "7 Te at 3.50 to 3.61 Å", "Sr": "7 Te at 3.28 to 3.73 Å", "Mn": "4 Te (1 at 2.71, 1 at 2.72 and 2 at 2.75 Å) [MnTe₄ tetrahedron, angles 106 to 117°]", "Te1": "2 Mn at 2.75 Å (117° apart), 3 Sr (2 at 3.46 and 1 at 3.49 Å) and 1 Ba at 3.61 Å", "Te2": "1 Mn at 2.72 Å, 1 Sr at 3.35 Å and 4 Ba (2 at 3.50 and 2 at 3.51 Å)", "Te3": "1 Mn at 2.71 Å, 3 Sr (2 at 3.28 and 1 at 3.73 Å) and 2 Ba at 3.56 Å"}, "shortest_distances_of_other_pairs_Å": {"Ba–Mn": 3.92, "Sr–Mn": 3.97}, "lowest_mixture_of_other_formulas": [{"formula": "Ba2MnTe3", "space_group": "Pnma", "share_of_atoms": 0.5, "formation_energy_eV_per_atom": -1.617, "structure_is_from": "the Materials Project"}, {"formula": "SrTe", "space_group": "Fm-3m", "share_of_atoms": 0.333, "formation_energy_eV_per_atom": -2.04, "structure_is_from": "the Materials Project"}, {"formula": "MnTe", "space_group": "P4/nmm", "share_of_atoms": 0.167, "formation_energy_eV_per_atom": -0.568, "structure_is_from": "our own calculations"}], "energy_above_that_mixture_meV_per_atom": 23}, "structure": {"cell": {"a": 9.677, "b": 4.698, "c": 18.251}, "sites": [["Ba", "4c", 0.0791, 0.25, 0.2078], ["Sr", "4c", 0.2573, 0.25, 0.9592], ["Mn", "4c", 0.1286, 0.25, 0.6338], ["Te", "4c", 0.0043, 0.25, 0.4015], ["Te", "4c", 0.1887, 0.25, 0.7791], ["Te", "4c", 0.3746, 0.25, 0.5632]], "relaxed_in": "r²SCAN+rVV10", "before_relaxation": {"source": "a calculated one from the Open Quantum Materials Database", "space_group": "Pnma", "cell": {"a": 9.772, "b": 4.738, "c": 18.304}, "sites": [["Ba", "4c", 0.0817, 0.25, 0.2089], ["Sr", "4c", 0.2606, 0.25, 0.9597], ["Mn", "4c", 0.1298, 0.25, 0.6339], ["Te", "4c", 0.0035, 0.25, 0.4015], ["Te", "4c", 0.1852, 0.25, 0.7792], ["Te", "4c", 0.3728, 0.25, 0.5634]]}}, "notes_on_the_results": {"notes": ["Through its 7 Te, Ba shares faces with 2 Ba, edges with 2 Ba, 5 Sr and 4 Mn, and corners with 4 Ba and 3 Sr. Through its 7 Te, Sr shares edges with 5 Ba, 6 Sr and 3 Mn, and corners with 3 Ba and 4 Mn. Through its 4 Te, Mn shares edges with 4 Ba and 3 Sr, and corners with 4 Sr and 2 Mn (Mn–Te–Mn 117°).", "The formation energy is relative to bcc Ba, fcc Sr (ferromagnetic in r²SCAN+rVV10, unlike the real metal; the moments lower that metal by about 8 meV per Sr atom), antiferromagnetic δ-Mn (lower in r²SCAN+rVV10 than its usual form) and trigonal Te.", "The MnTe in the mixture lies 12 meV per atom below its usual form, which is in space group P6_3/mmc (COD 1537607).", "Its band edges weren't searched for again with spin–orbit coupling, so its gap with that may be too wide."], "on_the_method": {"known_error": "On compounds with a large volume per atom in our tests, it missed measured formation enthalpies by 0.06 eV per atom and volumes by 1.7% on average. Its competing phases and elements may have used any of our builds. Put on one zero, their energies agreed within 0.13 meV per atom in nine of ten, but about one magnetic run in fifty ended in another state."}}, "run_times": {"relaxation_and_ground_state": ["The learned potential PET-OMat, first guess at the structure, which DFT may not use (24 atoms): 12 s on 4 vCPUs (AMD EPYC).", "r²SCAN+rVV10 single point, 12 runs (spin-polarised): from 6 s (24 atoms, 8 k-points, light settings) to 73 s (24 atoms, 60 k-points) on 16 vCPUs, summing to 4.3 min.", "r²SCAN+rVV10 single point, 3 runs (24 atoms, 8 k-points, spin-polarised, light settings): 29 to 38 s each on 4 vCPUs (Intel Xeon), summing to 1.7 min.", "r²SCAN+rVV10 relaxation, 2 runs (spin-polarised): 55 s (24 atoms, 12 k-points, 6 steps) and 72 s (48 atoms, 8 k-points, 4 steps) on 16 vCPUs (Intel Xeon).", "r²SCAN+rVV10 single point with band energies, 3 runs (48 atoms, spin-polarised): from 41 s (4 k-points, bands at 12 k-points) to 2.1 min (24 k-points, bands at 39 k-points) on 16 vCPUs (AMD EPYC), summing to 3.6 min.", "r²SCAN+rVV10+SOC single point with band energies (48 atoms, 4 k-points, bands at 12 k-points): 4.1 min on 16 vCPUs (Intel Xeon).", "Together these used 3.9 vCPU-hours."]}}